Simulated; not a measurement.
{"formula": "MgTa2B6", "space_group": "P6/mmm", "property": "orbital make-up of the electronic states", "method": {"name": "r²SCAN, with Löwdin's projections of the states", "program": "our DFT code", "known_error": "In our tests on 61 crystals, our DFT code and VASP agreed within 0.05 eV on a centre and 1 point on a share nine times in ten, but another choice of orbitals often changes a share by 10 to 60% of itself, and typically moves a centre by 0.1 eV, or by 0.3 for an early metal's d and 0.7 for a metal's p."}, "notes": ["Our DFT code projects the states on free atoms' orbitals, made orthogonal by Löwdin's method, and our own script averages over energy, so counts and shares are approximate.", "A shell's centre is the mean energy of the middle 80% of its filled states, over all its element's atoms, and its marks are the means around their 10% and 90% points. Its count includes its share of the bonds, so a formally empty shell has one too.", "Energies are from the Fermi level, and states are counted down to −17 eV. A shell may have gaps between its marks, so its centre is a mean and needn't be a level. Weight in a distant band can pull a mark far out, and the centre too.", "Densities of states are of both spins, and are converged to about 5%, except beside narrow peaks and in dips. Those at the Fermi level are averaged over about 0.1 eV, so beside a steep edge they take in its tail.", "The rest of the states lies in shells that aren't named, such as most elements' outer s, or in no orbital, as between the atoms. Most metals' empty p shells aren't projected on, so their neighbours' counts and shares take in part of that weight.", "These states are calculated without spin–orbit coupling, which would split Ta 5d."], "caution": "The crystal's structure or ground state is in some doubt; see the notes after the results.", "structure": {"cell": {"a": 5.313, "c": 3.341}, "sites": [["Mg", "1a", 0, 0, 0], ["Ta", "2c", "1/3", "2/3", 0], ["B", "6k", 0.3321, 0, 0.5]], "relaxed_in": "r²SCAN", "starting_structure": "a calculated one from the Alexandria database"}, "values": {"filled_shells": {"Ta 5d": {"electrons_per_atom": 3.9, "centre_eV": -4.68, "lower_mark_eV": -10.2, "upper_mark_eV": -1.2}, "B 2p": {"electrons_per_atom": 2.7, "centre_eV": -5.95, "lower_mark_eV": -10.8, "upper_mark_eV": -2.6}}, "states_at_the_fermi_level_per_eV_per_atom": 0.15, "mean_states_per_eV_per_atom_in_ranges_from_the_fermi_level": {"−1.5 to 0 eV": 0.13, "−0.3 to 0 eV": 0.1, "0 to 0.3 eV": 0.17, "0 to 1.5 eV": 0.26}, "shares_at_the_fermi_level_percent": {"Ta 5d": 64, "B 2p": 30, "the rest": 6}, "states_at_the_fermi_level_per_eV_per_atom_of_its_element": {"Ta 5d": 0.42, "B 2p": 0.067}}, "ground_state": {"method": "r²SCAN", "program": "our DFT code", "energy_above_hull_meV_per_atom": 55, "magnetic_order": "none"}, "notes_on_the_results": {"notes": ["Within 1.5 eV of the Fermi level the density of states, per eV and atom and averaged over about 0.1 eV, is highest (0.34) at +1.05 eV. Within 1.5 eV of the Fermi level it is lowest (0.082) at −0.40 eV.", "The remaining notes are on the crystal's structure and ground state.", "The crystal lies 55 meV per atom above another structure of this formula, one from our own calculations in space group R-3m."]}, "run_times": {"this_property": ["Our DFT code, r²SCAN single point with density of states (9 atoms, 704 k-points, 3,920-point k-mesh for the density of states): 21 s on 4 vCPUs (AMD EPYC)."]}}